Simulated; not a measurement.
{"formula": "In4Sn3", "space_group": "P2_1/m", "property": "orbital make-up of the electronic states", "method": {"name": "r²SCAN, with Löwdin's projections of the states", "program": "our DFT code", "known_error": "In our tests on 61 crystals, our DFT code and VASP agreed within 0.05 eV on a centre and 1 point on a share nine times in ten, but another choice of orbitals often changes a share by 10 to 60% of itself, and typically moves a centre by 0.1 eV, or by 0.3 for an early metal's d and 0.7 for a metal's p."}, "notes": ["Our DFT code projects the states on free atoms' orbitals, made orthogonal by Löwdin's method, and our own script averages over energy, so counts and shares are approximate.", "A shell's centre is the mean energy of the middle 80% of its filled states, over all its element's atoms, and its marks are the means around their 10% and 90% points. Its count includes its share of the bonds, so a formally empty shell has one too.", "Energies are from the Fermi level, and states are counted down to −17 eV. A shell may have gaps between its marks, so its centre is a mean and needn't be a level. Weight in a distant band can pull a mark far out, and the centre too.", "Densities of states are of both spins, and are converged to about 5%, except beside narrow peaks and in dips. Those at the Fermi level are averaged over about 0.1 eV, so beside a steep edge they take in its tail.", "The rest of the states lies in shells that aren't named, such as most elements' outer s, or in no orbital, as between the atoms.", "These states are calculated without spin–orbit coupling, which would split In 5p and Sn 5p.", "The remaining notes are on the crystal's structure and ground state.", "r²SCAN puts grey tin, the reference for Sn, about 0.1 eV per atom too far below white tin, the metal (against the real difference in Mehl et al., arXiv:2010.07168). So a metal's formation energy can be about 0.1 eV too high for each Sn atom, as our fit to measured intermetallics also finds, with a wide scatter. That changes its energy above the hull only where elemental Sn is a competing phase."], "structure": {"cell": {"a": 8.519, "b": 6.031, "c": 8.536, "beta": 119.78}, "sites": [["In", "2e", 0.0009, 0.25, 0.4967], ["In", "2e", 0.4269, 0.25, 0.7861], ["In", "2e", 0.5713, 0.25, 0.2133], ["In", "2e", 0.7156, 0.25, 0.644], ["Sn", "2e", 0.1428, 0.25, 0.9344], ["Sn", "2e", 0.2851, 0.25, 0.3531], ["Sn", "2e", 0.8611, 0.25, 0.0726]], "relaxed_in": "r²SCAN", "starting_structure": "a calculated one from the Alexandria database"}, "values": {"filled_shells": {"In 5s": {"electrons_per_atom": 1.3, "centre_eV": -4.85, "lower_mark_eV": -8.4, "upper_mark_eV": -1.4}, "In 5p": {"electrons_per_atom": 1.8, "centre_eV": -3.38, "lower_mark_eV": -8.4, "upper_mark_eV": -0.5}, "Sn 5s": {"electrons_per_atom": 1.5, "centre_eV": -6.77, "lower_mark_eV": -9.8, "upper_mark_eV": -2.3}, "Sn 5p": {"electrons_per_atom": 2.4, "centre_eV": -2.97, "lower_mark_eV": -7.6, "upper_mark_eV": -0.5}}, "states_at_the_fermi_level_per_eV_per_atom": 0.5, "mean_states_per_eV_per_atom_in_ranges_from_the_fermi_level": {"−1.5 to 0 eV": 0.51, "−0.3 to 0 eV": 0.49, "0 to 0.3 eV": 0.53, "0 to 1.5 eV": 0.45}, "shares_at_the_fermi_level_percent": {"In 5p": 45, "Sn 5p": 38, "In 5s": 9, "Sn 5s": 6, "the rest": 2}, "states_at_the_fermi_level_per_eV_per_atom_of_its_element": {"In 5s": 0.075, "In 5p": 0.39, "Sn 5s": 0.068, "Sn 5p": 0.44}}, "ground_state": {"method": "r²SCAN", "program": "our DFT code", "energy_above_hull_meV_per_atom": 68, "magnetic_order": "none"}, "notes_on_the_results": {"notes": ["Within 1.5 eV of the Fermi level the density of states, per eV and atom and averaged over about 0.1 eV, is highest (0.57) at −1.05 eV. Within 1.5 eV of the Fermi level it is lowest (0.39) at +0.55 eV.", "The remaining notes are on the crystal's structure and ground state.", "The crystal's relaxation began in space group P-1 with 14 atoms in the primitive cell, and ended within 0.03 Å of the higher symmetry of space group P2_1/m."]}, "run_times": {"this_property": ["Our DFT code, r²SCAN single point with density of states (14 atoms, 150 k-points, 891-point k-mesh for the density of states): 1.9 min on 16 vCPUs (AMD EPYC)."]}}